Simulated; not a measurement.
{"formula": "Ba3OsO7", "space_group": "P4/mbm", "property": "spin–orbit splittings at the band edges", "method": {"name": "r²SCAN with spin–orbit coupling", "program": "dft", "known_error": "In our tests on 11 semiconductors with no atom heavier than tellurium, r²SCAN's split-off energies were typically 5% under the measured ones (in Carrier and Wei, arXiv:cond-mat/0403409), while its gaps are usually too narrow, and its spin splittings have had only one test against measurement (Sakano et al., arXiv:1205.3005)."}, "notes": ["The bands, and so the gap, were made self-consistent with spin–orbit coupling, with no atom moved.", "The crystal has an inversion, which with time reversal keeps every level twofold, so no band's spins are split."], "caution": "The crystal's structure or ground state is in some doubt; see the notes after the results.", "structure": {"cell": {"a": 7.83, "c": 5.696}, "sites": [["Ba", "2a", 0, 0, 0], ["Ba", "4h", 0.1849, 0.6849, 0.5], ["Os", "2d", 0, 0.5, 0], ["O", "2b", 0, 0, 0.5], ["O", "4g", 0.1669, 0.6669, 0], ["O", "8k", 0.3836, 0.8836, 0.2319]], "relaxed_in": "r²SCAN", "starting_structure": "a calculated one from the Alexandria database"}, "values": {"r²SCAN_gap_without_the_coupling_eV": 0.44, "r²SCAN_gap_with_the_coupling_eV": 0.38, "valence_top_at": "Γ", "conduction_bottom_at": "Z", "valence_spin_splitting_meV": 0, "valence_spin_splitting_coefficient_α_eV_Å": 0, "conduction_spin_splitting_meV": 0, "conduction_spin_splitting_coefficient_α_eV_Å": 0}, "ground_state": {"method": "r²SCAN", "program": "dft", "energy_above_hull_meV_per_atom": 33, "magnetic_order": "none"}, "notes_on_the_results": {"notes": ["Without the coupling, neither edge is a threefold level that lies clear of the other bands, so no split-off energy is given.", "The remaining notes are on the crystal's structure and ground state.", "In r²SCAN, a gap as narrow as this crystal's is often half the real one, or less."]}, "run_times": {"this_property": ["r²SCAN+SOC single point with band energies (22 atoms, 48 k-points, with a search for the band edges over many further k-points): 29 s on 16 vCPUs (Intel Xeon)."]}}